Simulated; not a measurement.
{"formula": "Mn3Ir", "space_group": "Cmcm", "property": "magnetic ground state among collinear orders", "method": {"name": "r²SCAN", "program": "dft", "known_error": "On metals of V to Ni other than oxides and halides in our tests, it told rightly whether a magnet has a net moment or is an antiferromagnet in 82 of 96, made strong magnets' net moments 14% too large on average, and gave moments to 13 of 22 that have no magnetic order. Its competing phases and elements may have used any of our builds. Put on one zero, their energies agreed within 0.13 meV per atom in nine of ten, but about one magnetic run in fifty ended in another state."}, "notes": ["The moments are spins alone, and a site's is that within a sphere whose radius is about 0.4 of its atom's shortest bond.", "A label such as Mn1 counts that element's sites, in the structure's order.", "The values with spin–orbit coupling rest on a further run, with no atom moved and the spins started along c. All the others leave it out.", "Moments that are too large can reverse the polarisation's sign, as they do in iron.", "In our tests r²SCAN made most magnetic metals' net moments too large, a few by over half. A weak moment can be several times too large, and even a large one may not be real.", "r²SCAN's large moments on Mn made several metals' volumes over 5% too large in our tests."], "caution": "Some of these results are doubtful; see the notes after them.", "structure": {"cell": {"a": 5.482, "b": 9.271, "c": 8.839}, "sites": [["Mn", "4a", 0, 0, 0], ["Mn", "4c", 0, 0.3285, 0.25], ["Mn", "8d", 0.25, 0.25, 0], ["Mn", "8g", 0.2481, 0.571, 0.25], ["Ir", "4b", 0, 0.5, 0], ["Ir", "4c", 0, 0.8202, 0.25]], "relaxed_in": "r²SCAN", "starting_structure": "a calculated one from the Alexandria database"}, "values": {"magnetic_order": "ferrimagnetic", "kind_of_order_is_decided_in_this_method": true, "net_moment_μB_per_formula_unit": 3.89, "magnetisation_T": 0.81, "site_moments_μB": {"Mn1": -3.71, "Mn3": 3.7, "Mn2": -3.77, "Mn4": 3.72, "Ir1": 0.16, "Ir2": 0.15}, "spin_polarisation_at_fermi_level_percent": -39, "with_spin_orbit": {"sizes_of_spin_moments_μB": {"Mn": 3.7, "Ir": 0.15}, "net_spin_moment_μB_per_formula_unit": 3.86}, "without_it_on_the_same_k_points": {"sizes_of_spin_moments_μB": {"Mn": 3.72, "Ir": 0.16}, "net_spin_moment_μB_per_formula_unit": 3.88}, "list_of_orders": [{"order": "the ground state's order (spins opposed in 2/3 of the Mn–Mn pairs at 2.74 Å, 2/3 at 2.82 Å and none at 3.91 Å)", "energy_meV_per_magnetic_atom": -324}, {"order": "spins opposed in 2/3 of the Mn–Mn pairs at 2.74 Å, 2/3 at 2.82 Å and 1/6 at 3.91 Å", "energy_meV_per_magnetic_atom": -301}, {"order": "spins opposed in 2/3 of the Mn–Mn pairs at 2.74 Å, 2/3 at 2.82 Å and 1/3 at 3.91 Å", "energy_meV_per_magnetic_atom": -287}, {"order": "spins opposed in 2/3 of the Mn–Mn pairs at 2.74 Å, 2/3 at 2.82 Å and 2/3 at 3.91 Å", "energy_meV_per_magnetic_atom": -276}, {"order": "parallel spins", "energy_meV_per_magnetic_atom": 0}]}, "ground_state": {"method": "r²SCAN", "program": "dft", "energy_above_hull_meV_per_atom": 9}, "notes_on_the_results": {"notes": ["By their coarse meshes of k-points, the list's energies can be several meV off.", "The polarisation is averaged over about 0.1 eV, and is negative since it favours the minority spin.", "The crystal's relaxation began in space group P6_3/mmc with 16 atoms in the primitive cell, and didn't keep that symmetry.", "The crystal lies 9 meV per atom above another structure of this formula, one built by analogy with a form of Re₃Ir, in space group Pm-3m.", "Spins are opposed in all of the Mn2–Mn4 pairs at 2.63 Å and in all of the Mn1–Mn4 pairs at 2.69 Å.", "This is the lowest state found from 40 collinear starts. The list's distances and energies, per Mn, are from rougher runs with fewer k-points, on the structure relaxed from parallel spins. With the two compared states relaxed and with the full k-points, this state lies 371 meV per Mn below parallel spins. The list leaves out further states, from −260 up.", "By our own fit to the orders' energies, the couplings compete. So a non-collinear order, which this search leaves out, is likely to be lower."]}}